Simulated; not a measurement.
{"formula": "Ba3SbN", "space_group": "P6_3/mmc", "property": "point defect", "of": {"defect": "interstitial Ba"}, "method": {"name": "r²SCAN+rVV10 supercell at one k-point, searched from several starting structures in PBEsol, relaxed in VASP, given its energies by single points in our DFT code, corrected for its size, and set against HSE06's band edges", "program": "VASP 6.6.1 for the supercells' structures, with our DFT code for their energies, our DFT code for the band edges and the permittivity, and pydefect 0.10.1 for the correction", "known_error": "This sort of defect wasn't checked systematically, but donors' levels deeper than 0.1 eV were 0.4 eV from measured ones on average, and anion vacancies' 0.6 eV; formation energies were 0.5 eV off for Schottky and Frenkel pairs, nearly all in halides, and a like calculation of neutral oxygen vacancies was 0.8 eV off. All those tests but the oxygen vacancies' had VASP's energies for the supercells, and not our DFT code's. The cells weren't relaxed again in our DFT code, which would usually change the energies only slightly. A capture's relaxation and emission peak are more sensitive to that."}, "notes": ["Charges from +2 to −2 were calculated, in a supercell of 50 atoms whose images lie 10.0 Å apart. There, at one mean-value k-point, away from Γ, VASP relaxed 14 defect structures with PBEsol, and then, with r²SCAN+rVV10, the best at each charge that the defect held. A relaxation stops, often at its first step in the second functional, once it is predicted to gain under 4 meV more in the first or 8 meV in the second, and that gain is counted. One that runs out of steps may have up to 50 meV left. The size correction (after Kumagai and Oba) uses a static permittivity of 25 to 49 by axis.", "N₂ is taken as no richer than at 1000 K and 1 bar, and all else is at 0 K.", "Only its likeliest places were calculated, so a lower one may have been missed. Only the nearest neighbours are listed, so longer bonds may be left out.", "The remaining notes are on the crystal's structure and ground state.", "Without spin–orbit coupling, a narrow gap in r²SCAN+rVV10 of a compound of Sb, Te, Hg or Tl can be too wide as well as too narrow."], "caution": "Some of these results are doubtful; see the notes after them.", "structure": {"cell": {"a": 7.529, "c": 6.627}, "sites": [["Ba", "6h", 0.8396, 0.6792, 0.25], ["Sb", "2c", "1/3", "2/3", 0.25], ["N", "2a", 0, 0, 0]], "relaxed_in": "r²SCAN+rVV10", "starting_structure": "a calculated one from the Materials Project"}, "values": {"host_band_gap_eV": 1.43, "stable_charges": null, "transition_levels": [{"charges": "+2/+1", "above_valence_band_eV": 0.8, "below_conduction_band_eV": 0.63}, {"charges": "+1/0", "above_valence_band_eV": null, "below_conduction_band_eV": null}], "formation_energy_with_fermi_level_at_valence_band_top_eV": {"+2": 1.16, "+1": 1.95, "0": null}, "formation_energy_with_fermi_level_in_mid_gap_eV": 2.59, "growth_for_these_energies": {"favours_the_defect": "most", "chemical_potentials_from_elements_at_0_K_eV": {"Ba": 0.0}, "in_equilibrium_with": ["elemental Ba"]}, "opposite_growth": {"chemical_potentials_from_elements_at_0_K_eV": {"Ba": -0.92}, "in_equilibrium_with": ["N₂ gas at 1000 K and 1 bar", "solid Ba₃Sb₂ from our own calculations"], "adds_to_formation_energy_eV": 0.92}, "unpaired_electrons": {"+2": 0, "+1": 1}, "capture_of_a_carrier": {"charge_before": 1, "captures": "hole", "zero_phonon_line_eV": 0.8, "relaxation_energy_eV": 0.23, "mean_phonon_energy_meV": 28, "huang_rhys_factor": null, "classical_barrier_to_nonradiative_capture_eV": null, "emission_peak_if_radiative_eV": 0.57, "emission_width_at_300_K_eV": 0.27}}, "ground_state": {"method": "r²SCAN+rVV10", "program": "our DFT code", "energy_above_hull_meV_per_atom": 0, "magnetic_order": "none"}, "notes_on_the_results": {"notes": ["Aligned by the mean electrostatic potential, HSE06's valence-band top lies 0.28 eV below r²SCAN+rVV10's, and its conduction-band bottom 0.24 eV above r²SCAN+rVV10's, whose gap is 0.92 eV with the supercell's settings. These values leave out spin–orbit coupling, which narrows the ground state's gap by 0.09 eV. Unless it is said below, a deep level stays put while those edges move, so its depth changes by that edge's shift.", "The formation energies and levels are from single points in our DFT code with r²SCAN+rVV10, at the same k-point, on the structures that VASP relaxed: the perfect cell's and the defect's at charges of +2, +1, 0, −1 and −2, and also as the trapped electron distorts it. The elements' energies are our DFT code's too, as the chemical potentials are. The structures, the spins, the orbitals that decide which states count and the relaxation that follows a capture are VASP's. So are r²SCAN's own gap and band edges above.", "The level (+1/0) isn't given: a further electron may well be held like the one before it, but this method can't show how deeply.", "At a charge of +2, it has 1 N at 2.45 Å and 2 Sb at 3.24 Å, and one N atom has moved 0.8 Å towards it. At a charge of +1, with one unpaired electron and 36% of the atoms' spin on one Ba, it has 1 N at 2.51 Å and 2 Sb at 3.25 Å, and 2 Ba atoms have moved 0.8 Å away from it. At a charge of −1, with one unpaired electron and 42% of the atoms' spin on two Ba, it has 1 N at 2.63 Å and 2 Sb at 3.35 Å, and 2 Ba atoms have moved 1.0 to 1.1 Å away from it.", "At a charge of −2 it or the atoms near it can rearrange, but the best such structure that was found misses being stable by 0.46 eV where it comes nearest: it has 4 Ba at 3.15 Å and 2 Sb at 3.24 Å.", "At a charge of +1 the defect can capture a hole from the valence-band top, which frees 0.80 eV. The atoms then move, by 2.6 amu^½ Å in mass-weighted distance, and give 0.23 eV to phonons, so the emission peaks at 0.57 eV. Of that relaxation, 0.11 eV is the correction for the cell's size, mostly for the ions' polarisation beyond it. The motion and its forces are only those within the cell. By the forces that set off that motion, the phonons' mean energy is 28 meV. That makes the band 0.19 eV wide at half its height in the cold, and 0.27 eV at 300 K. The classical barrier to capture and the Huang–Rhys factor are too sensitive to the small forces that were left on the initial structure to be given. Any error in HSE06's gap passes into these energies. Stiff modes rule the phonons' mean energy, so a Huang–Rhys factor made from it would be a lower bound. In our tests in GaN, this method's emission peaks were 0.15 to 0.9 eV too low.", "At a charge of −1 the defect has more electrons than its kind usually holds. The extra electrons may be trapped on the host's atoms beside it, and no run shows whether they would be lower if trapped far away.", "These further numbers aren't settled. By r²SCAN+rVV10's own states, at +2, +1, 0, −1 and −2, (+1/−1) lies 0.04 eV below the conduction-band bottom, and (+1/0) lies 0.02 eV inside the conduction band.", "At a charge of −1, but for the move of the conduction-band bottom to HSE06's, electrons are bound hardly more deeply than in the perfect crystal, if at all, and may lie on the host. So that charge isn't counted. Whether a charge more negative than 0 is stable isn't known, since that turns on an energy that this method can't give.", "These numbers aren't settled, and are only for information. The charges that came out stable are +2, +1 and −1. With the Fermi level at the valence-band top, the formation energy came out at 3.38 eV or less at a charge of 0, 4.74 eV at −1 and 6.63 eV at −2. A bound isn't a run's energy, but that of the next charge with a weakly bound carrier added. Counted from the valence-band top, the runs put the level (+1/−1) at 1.39 eV.", "The remaining notes are on the crystal's structure and ground state.", "Learned potentials relaxed some other structures of this formula and put them higher, and DFT didn't calculate them, so one may still be lower."]}, "run_times": {"this_property": ["Our DFT code, r²SCAN single point, 2 runs (10 atoms): 8 s (36 k-points) and 11 s (150 k-points) on 4 vCPUs.", "Our DFT code, r²SCAN single point with band energies, 2 runs (10 atoms, 36 k-points): 10 s (bands at 3 k-points) and 16 s (bands at 40 k-points) on 4 vCPUs (AMD EPYC).", "Our DFT code, HSE06 single point with band energies (10 atoms, 4×4×4 k-mesh, bands at 2 k-points): 89 s on 16 vCPUs (AMD EPYC).", "Our DFT code, r²SCAN single point with band energies (10 atoms, 80 k-points, bands at 4 k-points): 9 s on 4 vCPUs (AMD EPYC).", "Our DFT code, r²SCAN DFPT Γ-point phonons, permittivity and Born charges with their ground state (10 atoms, 80 k-points, 252-point k-mesh for the density and further k-points of its own for the field's response): 62 s on 16 vCPUs (AMD EPYC).", "pydefect, finite-size charge corrections, 27 runs: 2 to 7 s each on 4 vCPUs, summing to 75 s.", "Our DFT code, r²SCAN+rVV10 single point, 7 runs (1 k-point): from 17 s (50 atoms) to 88 s (51 atoms, spin-polarised, charged cell) on 4 vCPUs (Intel Xeon), summing to 6.2 min.", "Our DFT code, r²SCAN+rVV10 single point with band energies, 2 runs (10 atoms, 80 k-points): 8 s (bands at 4 k-points) and 31 s (bands at 15 k-points) on 4 vCPUs (Intel Xeon).", "Its runs, timed or not, include those on the perfect crystal, and any on an element, but not those behind its hull of competing phases."]}}